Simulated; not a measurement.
{"formula": "CaBi6V4O20", "space_group": "P-1", "property": "band gap under pressure", "method": {"name": "r²SCAN, from cells of slightly less and more volume with the shape and atoms relaxed, at 0 K", "program": "dft", "known_error": "In our tests of r²SCAN on nine mostly stiff crystals without moments, the gap's dE/d ln V was on average 1.0 eV from the measured one and its dE/dP 7 meV per GPa, though a soft crystal's error per GPa can be many times that."}, "notes": ["The slopes leave out spin–orbit coupling, which can change them.", "The remaining notes are on the crystal's structure and ground state.", "With spin–orbit coupling a gap in r²SCAN is usually too narrow, so it needn't be nearer the real one than the gap without."], "caution": "Some of these results are doubtful; see the notes after them.", "values": {"gap_slope_with_pressure_meV_per_GPa": -67.6, "gap_slope_with_log_volume_eV": 3.32, "least_direct_gap_slope_with_log_volume_eV": null, "hydrostatic_bulk_modulus_GPa": 49.1}, "structure": {"cell": {"a": 7.069, "b": 7.882, "c": 9.441, "alpha": 106.35, "beta": 94.35, "gamma": 112.91}, "sites": [["Ca", "1a", 0, 0, 0], ["Bi", "2i", 0.1975, 0.7113, 0.6714], ["Bi", "2i", 0.3491, 0.1334, 0.5214], ["Bi", "2i", 0.4205, 0.7896, 0.0699], ["V", "2i", 0.0553, 0.2704, 0.7635], ["V", "2i", 0.3363, 0.3845, 0.2543], ["O", "2i", 0.0611, 0.8052, 0.4214], ["O", "2i", 0.0961, 0.2243, 0.2652], ["O", "2i", 0.1181, 0.8355, 0.1341], ["O", "2i", 0.1653, 0.5232, 0.8351], ["O", "2i", 0.2462, 0.1882, 0.7595], ["O", "2i", 0.3366, 0.9094, 0.8939], ["O", "2i", 0.3449, 0.2925, 0.0697], ["O", "2i", 0.3565, 0.6188, 0.3082], ["O", "2i", 0.4488, 0.9651, 0.6286], ["O", "2i", 0.4675, 0.6226, 0.6332]], "relaxed_in": "r²SCAN", "starting_structure": "a calculated one from the Materials Cloud three-dimensional crystals database, as copied in the data set Massive Atomic Diversity"}, "ground_state": {"method": "r²SCAN", "program": "dft", "energy_above_hull_meV_per_atom": 0, "band_gap_eV": 3.1, "band_gap_with_spin_orbit_eV": 2.94, "magnetic_order": "none"}, "notes_on_the_results": {"notes": ["With 2% less and more volume (steps of 0.02 in ln V), and the shape and atoms relaxed, the pressure changes by +1.09 and −0.87 GPa, which is a bulk modulus of 49.1 GPa. Each 1% of volume changes a by 0.31%, b by 0.33% and c by 0.45%, and the angles too.", "The r²SCAN gap changes by −69 meV when squeezed and by +64 meV when stretched, so dE/d ln V is 3.32 eV and dE/dP is −67.6 meV per GPa.", "The least direct gap changes by −45 meV when squeezed and by +28 meV when stretched. Those make no single slope. The squeezed side alone gives a dE/d ln V of 2.25 eV and the stretched side 1.41, and neither counts as a result.", "The remaining notes are on the crystal's structure and ground state.", "The ground state's band edges weren't searched for again with spin–orbit coupling, so its gap with that may be too wide.", "Without spin–orbit coupling, a wide gap in r²SCAN of an oxide of Bi is typically within about 10% of the measured edge of absorption."]}, "run_times": {"this_property": ["r²SCAN relaxation in a fixed cell, 11 runs (31 atoms, 100 k-points): from 44 s (3 steps) to 2.1 min (7 steps) on 16 vCPUs (AMD EPYC), summing to 16 min.", "r²SCAN single point with band energies, 3 runs (31 atoms, 24 k-points, bands at 56 k-points): 16 to 29 s each on 16 vCPUs (AMD EPYC), summing to 67 s.", "Together these used 4.6 vCPU-hours."]}}